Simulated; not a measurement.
{"formula": "Sr2MgZn3In4", "space_group": "P-4m2", "property": "Bader charges", "method": {"name": "r²SCAN, with Bader's analysis of the density", "program": "our DFT code", "known_error": "In our tests on over 100 crystals, our DFT code's and VASP's mean charges of an element differed by 0.01 e in the median, and by about 0.3 e at most, in perchlorates, where our DFT code's match a calculation with all the electrons."}, "notes": ["Sites are numbered by element in the order of the structure's list, and are given only where an element's atoms differ by 0.05 e or more.", "A Bader charge is not an oxidation state: in a salt it's usually smaller, and in an alloy it also counts how the atoms share the space.", "Our own script averages the atoms' charges, and gives any maximum of the density on a bond between two like atoms of a non-metal or metalloid to those atoms.", "Electrons between the atoms, as in an electride, count as an atom's unless the density has a maximum there."], "structure": {"cell": {"a": 4.533, "c": 11.993}, "sites": [["Sr", "2g", 0, 0.5, 0.2548], ["Mg", "1a", 0, 0, 0], ["Zn", "1b", 0.5, 0.5, 0], ["Zn", "2g", 0, 0.5, 0.638], ["In", "1c", 0.5, 0.5, 0.5], ["In", "1d", 0, 0, 0.5], ["In", "2g", 0, 0.5, 0.8595]], "relaxed_in": "r²SCAN", "starting_structure": "a calculated one from the Alexandria database"}, "values": {"mean_charges_e": {"Sr": 1.37, "Mg": 1.41, "Zn": -0.44, "In": -0.71}, "charges_of_unlike_sites_e": {"In1": -0.24, "In2": -0.24, "In3": -1.19}, "mean_basin_volumes_Å3": {"Sr": 20.9, "Mg": 8.3, "Zn": 22.8, "In": 31.9}}, "ground_state": {"method": "r²SCAN", "program": "our DFT code", "energy_above_hull_meV_per_atom": 63, "magnetic_order": "none"}, "run_times": {"this_property": ["Our DFT code, r²SCAN single point with Bader charges (10 atoms, 384 k-points): 36 s on 4 vCPUs (AMD EPYC)."]}}